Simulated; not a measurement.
{"formula": "ZnCr0.5Fe1.5O4", "space_group": "Fd-3m", "property": "random alloy", "of": {"alloy": "Zn(Cr1-xFex)2O4", "x": 0.75}, "method": {"name": "r²SCAN+U (U = 2.5 eV on Fe and 1 eV on Cr) on a special quasirandom cell of 56 atoms, at 0 K and without the entropy of mixing; the gap is HSE06's without spin–orbit coupling, from that cell's highest filled level to its lowest empty one", "program": "The DFT code, and icet 4.0 for the arrangement", "known_error": "In our tests on 44 magnetic insulators of 3d metals, HSE06 missed the measured gap, mostly an edge of absorption, by 0.7 eV on average, and was usually too wide."}, "notes": ["The gap is that of one small arrangement, whose outermost levels may lie on a few atoms, so it can differ in a larger cell.", "r²SCAN+U can choose the wrong magnetic order for an end member, or give one to a crystal that really has none.", "The cell holds only 4 Cr atoms, so it is a rough stand-in for a random alloy.", "The distances are means over each shared site's 6 nearest atoms.", "The formation energy is relative to hcp Zn, Fe's fitted energy, Cr's fitted energy and O₂'s fitted energy."], "caution": "Some of these results are doubtful; see the notes after them.", "values": {"band_gap_eV": 2.87, "mixing_energy_meV_per_atom": 2.4, "interaction_parameter_eV_per_shared_site": 0.045, "formation_energy_eV_per_atom": -1.842, "net_spin_moment_μB_per_atom": 0.0, "mean_sizes_of_spin_moments_in_atomic_spheres_μB": {"Fe": 4.01, "Cr": 2.44, "O": 0.15}, "density_g_per_cm3": 5.32, "volume_Å3_per_atom": 10.66, "volume_above_vegards_law_percent": 0.0, "mean_nearest_neighbour_distances_Å": {"Cr–O": 2.0, "Fe–O": 2.03}}, "structure": {"origin_choice": 2, "cell": {"a": 8.42}, "sites": [["Zn", "8a", 0.125, 0.125, 0.125], [{"Cr": 0.25, "Fe": 0.75}, "16d", 0.5, 0.5, 0.5], ["O", "32e", 0.2603, 0.2603, 0.2603]], "relaxed_in": "r²SCAN+U", "starting_structure": "one between the relaxed ZnCr2O4 and ZnFe2O4, both begun in the structure of ZnCr2O4, which is a measured one from the Crystallography Open Database"}, "ground_state": {"method": "r²SCAN+U", "program": "dft", "energy_above_hull_meV_per_atom": 2}, "notes_on_the_results": {"notes": ["Those differ slightly, which adds to the error of any difference between the runs, and can by itself fail a check.", "The cell's spins were started in the antiferromagnetic order that was found for ZnFe2O4. No other start was tried, so a lower state may exist, and a real alloy's spins may be disordered. The mixing energy is taken from each end member's own lowest state, which for ZnCr2O4 is antiferromagnetic.", "The structure is the supercell's average, in ZnCr2O4's symmetry, and the atoms lie up to 0.04 Å from its sites. A learned potential took the relaxation's first steps, and DFT finished it.", "Another structure of this formula, one from the Materials Project in space group R-3m, lies 3 meV per atom below the crystal, which counts as a tie, and has nearly the same volume."]}, "run_times": {"this_property": ["r²SCAN+U single point, 8 runs: from 5 s (14 atoms, 4×4×4 k-mesh, light settings) to 15 s (28 atoms, 32 k-points, spin-polarised, light settings) on 4 vCPUs (AMD EPYC), summing to 78 s.", "r²SCAN+U single point (28 atoms, 150 k-points, spin-polarised): 15 s on 16 vCPUs (AMD EPYC).", "r²SCAN+U relaxation, 2 runs (14 atoms, 4×4×4 k-mesh, spin-polarised, 5 steps): 13 to 15 s each on 4 vCPUs (AMD EPYC).", "r²SCAN+U relaxation, 2 runs (28 atoms, 36 k-points, spin-polarised, 5 steps): 12 to 18 s each on 16 vCPUs (AMD EPYC).", "r²SCAN+U single point with band energies, 3 runs (28 atoms, 150 k-points, spin-polarised): from 30 s (bands at 19 k-points) to 41 s (bands at 65 k-points) on 16 vCPUs (AMD EPYC), summing to 1.7 min.", "The learned potential PET-OMat, first guess at the structure, which DFT may not use (14 atoms): 11 s on 4 vCPUs (AMD EPYC).", "r²SCAN+U single point, 8 runs (spin-polarised): from 7 s (14 atoms, 4×4×4 k-mesh, light settings) to 17 s (28 atoms, 32 k-points, light settings) on 4 vCPUs (AMD EPYC), summing to 93 s.", "r²SCAN+U single point, 2 runs (spin-polarised): 23 s (28 atoms, 216 k-points) and 3.5 min (56 atoms, 96 k-points) on 16 vCPUs (AMD EPYC).", "r²SCAN+U relaxation (14 atoms, 4×4×4 k-mesh, spin-polarised, 6 steps): 13 s on 4 vCPUs (AMD EPYC).", "r²SCAN+U relaxation, 3 runs (spin-polarised): from 11 s (28 atoms, 36 k-points, 4 steps) to 1.7 min (56 atoms, 3×3×3 k-mesh, 4 steps) on 16 vCPUs (AMD EPYC), summing to 2.1 min.", "r²SCAN+U single point, 2 runs (14 atoms, 4×4×4 k-mesh): 6 s (light settings) and 19 s (spin-polarised) on 4 vCPUs (AMD EPYC).", "r²SCAN+U single point with band energies, 4 runs (spin-polarised): from 28 s (28 atoms, 216 k-points, bands at 28 k-points) to 6.2 min (56 atoms, 96 k-points, bands at 98 k-points) on 16 vCPUs (AMD EPYC), summing to 11 min.", "The learned potential PET-OMat, relaxations of the shaken end members, with the choice of their supercell (56 atoms): 32 s on 4 vCPUs (Intel Xeon).", "icet and the learned potential PET-OMat, search for a special quasirandom structure, and its relaxation to start DFT from (56 atoms): 33 s on 4 vCPUs (AMD EPYC).", "HSE06 single point with band energies (56 atoms, 12 k-points, bands at 3 k-points, spin-polarised): 2.6 min on 32 vCPUs (AMD EPYC).", "Together these used 7.0 vCPU-hours.", "Its runs, timed or not, include those on its pure end members."]}}